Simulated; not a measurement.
{"formula": "Na2Cu2Se3", "space_group": "C2/m", "property": "band gap", "method": {"name": "HSE06, without phonons or spin–orbit coupling", "program": "dft", "known_error": "In our tests HSE06 closed several narrow gaps, of up to 0.3 eV, and an optical one of 0.75 eV. A zero can also be false where the real crystal has a lower symmetry."}, "notes": ["The calculation keeps the crystal's symmetry, so it could miss a gap that needs orbitals or charges to order, or atoms to pair."], "structure": {"cell": {"a": 15.761, "b": 3.957, "c": 11.275, "beta": 124.85}, "sites": [["Na", "4i", 0.1146, 0, 0.4631], ["Na", "4i", 0.2323, 0, 0.836], ["Cu", "4i", 0.0823, 0, 0.154], ["Cu", "4i", 0.4747, 0, 0.1873], ["Se", "4i", 0.1082, 0, 0.9575], ["Se", "4i", 0.3393, 0, 0.6979], ["Se", "4i", 0.4346, 0, 0.368]], "relaxed_in": "r²SCAN", "starting_structure": "a calculated one from the Alexandria database"}, "values": {"band_gap_eV": 0.0}, "ground_state": {"method": "r²SCAN", "program": "dft", "energy_above_hull_meV_per_atom": 21, "band_gap_eV": 0.0, "magnetic_order": "none"}, "run_times": {"this_property": ["HSE06 single point with band energies (14 atoms, 54 k-points, bands at 9 k-points): 1.9 min on 16 vCPUs (Intel Xeon).", "HSE06 single point (14 atoms, 54 k-points): 44 s on 16 vCPUs (Intel Xeon).", "Together these used 42 vCPU-minutes."]}}